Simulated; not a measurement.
{"formula": "CeSn3", "space_group": "Pm-3m", "property": "magnetic moments under pressure", "method": {"name": "r²SCAN, from cells of slightly less and more volume with the shape and atoms relaxed, at 0 K", "program": "dft", "known_error": "In our tests of r²SCAN on three strongly magnetic metals, the net moment's fall with pressure was within 12% of the measured one in two of them, but three times too small in YFe₂, and in 29 crystals whose d ln m/d ln V was 1 or more, another meta-GGA found no magnetic order in half, and typically differed by a factor of two in the rest."}, "notes": ["The values leave out spin–orbit coupling.", "The remaining notes are on the crystal's structure and ground state.", "r²SCAN leaves the 4f electron of trivalent Ce at the Fermi level, which can make an insulator a metal. A partly filled 4f shell has several states in r²SCAN, and a calculation can end in one that is up to 0.1 eV per atom above the lowest.", "r²SCAN can give a metal moments that are too large, or that the real one lacks, and can choose the wrong order."], "caution": "Some of these results are doubtful; see the notes after them.", "values": {"log_moment_slope_with_log_volume": 0.9, "hydrostatic_bulk_modulus_GPa": 57.7}, "measured": ["Measured: bulk modulus 54 GPa.", "Measured: bulk modulus 55 GPa."], "structure": {"cell": {"a": 4.737}, "sites": [["Ce", "1a", 0, 0, 0], ["Sn", "3c", 0, 0.5, 0.5]], "relaxed_in": "r²SCAN", "starting_structure": "a measured one from the Crystallography Open Database"}, "ground_state": {"method": "r²SCAN", "program": "dft", "energy_above_hull_meV_per_atom": 0, "magnetic_order": "ferromagnetic", "kind_of_order_is_decided_in_this_method": false}, "notes_on_the_results": {"notes": ["With 2% less and more volume (steps of 0.02 in ln V), and the shape and atoms relaxed, in the same magnetic order, the pressure changes by +1.21 and −1.10 GPa, which is a bulk modulus of 57.7 GPa.", "The integral of the spin density's size, which is 0.28 μB per atom, changes by −1.89% when squeezed and by +1.71% when stretched, so d ln m/d ln V is 0.90. The net moment changes by −0.019 and +0.016 μB per formula unit.", "Its elastic constants didn't settle whether the structure is mechanically stable, and these results are for it with its symmetry kept.", "The remaining notes are on the crystal's structure and ground state.", "The magnetic order is undecided, since the lowest states are too close to rank with confidence.", "A distortion to a lower symmetry strains the crystal by up to 0.8%, which is averaged out in the structure that is given.", "Spin–orbit coupling takes the ground state's density of states at the Fermi level from 0.76 to 0.31 per eV per atom. So large a change may come from a sharp peak, and is then unreliable."]}, "run_times": {"this_property": ["r²SCAN relaxation in a fixed cell, 5 runs (8 atoms, 432 k-points, spin-polarised, 1 step): 49 to 71 s each on 16 vCPUs (AMD EPYC), summing to 4.8 min."]}}